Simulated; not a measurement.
{"material": "I4/mcm Ta₂B(211) on Pnma TiB(101)", "family": "joints between two conductors", "design": {"substrate": "TiB", "film": "Ta2B", "fit": 1}, "method": "One abrupt interface between two stoichiometric slabs in vacuum, at 0 K, with the film strained to the substrate. Indices are on the axes of each space group's standard setting. Each crystal was relaxed beforehand in r²SCAN+rVV10 in VASP. The learned potential PET-MAD ranked its faces and endings, and with D3 chose the arrangement, and but for magnetic metals and some other magnets set the film's thinning and inner displacements and each slab's far face, which DFT holds as they are. r²SCAN+rVV10 in our DFT code (PAW, 480 eV, dipole correction) relaxed up to 6 Å on each side of the interface, and the same atoms of each slab alone, for up to three pairs of endings. The values are those of the pair with the highest work of separation less the cost of its two cuts, which is the potential's less what the bare slabs gain in DFT.", "check_against_measurements": {"summary": "The works were compared with published values for 30 pairs. The 6 pairs of solid elements, whose values rest on estimated surface energies, were 0.27 J/m² off (root mean square), but the 24 of a metal on a carbide, nitride or boride, mostly measured as liquid drops and then raised by 28% (the median by which the solid metals' calculated surface energies exceed their liquids' measured surface tensions), were 1.3 J/m² too high on average, and their differences hardly beat predicting none (1.15 against 1.26 J/m²). The work functions of 41 faces, nearly all of elements, were 0.31 eV off, and 0.11 eV too low on average. Works between other compounds, and the distance, are unchecked. About a fifth of the library was added after this comparison: most of its magnets, ordered alloys and semimetals, every crystal of over 24 atoms, and those with Pr, Nd or a noble gas.", "properties": {"work of separation": {"bar": "missed, with an error in a change of 1.18 J/m², against a bar of 0.45 and 1.44 for predicting no change", "least_change_taken_as_resolved": "1.45 J/m²"}, "contact potential": {"bar": "missed, with an error in a change of 0.41 eV, against a bar of 0.30 and 0.82 for predicting no change", "least_change_taken_as_resolved": "0.45 eV"}}}, "warnings": ["Nothing tests how far the two crystals would react in time, or whether this interface could be grown. Other faces, endings or oxygen contents can give very different values."], "substrate": {"formula": "TiB", "space_group": "Pnma", "lattice_lengths_A": [6.101, 3.047, 4.554], "face": "(101)", "cells_in_the_ending": 1, "outer_planes_before_relaxing": "TiB, B at 0.5 Å, B₂ at 1.1 Å, Ti at 1.5 Å", "on_the_relaxed_bare_face": "each element's outermost atom lies at a depth of 0.0 Å for Ti and 0.3 Å for B", "bare_work_function_eV": 4.07}, "film": {"formula": "Ta2B", "space_group": "I4/mcm", "lattice_lengths_A": [5.768, 5.768, 4.861], "face": "(211)", "cells_in_the_ending": 1, "outer_planes_before_relaxing": "TaB, Ta₂ at 0.6 Å, TaB at 1.0 Å, TaB at 2.4 Å", "on_the_relaxed_bare_face": "each element's outermost atom lies at a depth of 0.0 Å for B and 0.1 Å for Ta", "note": "The lattice lengths are the unstrained crystal's, and the bare levels the strained film's.", "bare_work_function_eV": 4.62}, "fit": "2 cells of Ta₂B(211) on 3 of TiB(101), with [11-3] along [1-1-1], in 69.6 Å² and 168 atoms; the film is strained by +2.9% and −4.8% in the plane and +0.5% along its normal", "values": {"work_of_separation_J_per_m2": 4.3, "shortest_distance_across_A": 1.76, "contact_potential_eV": 0.55}, "standard_errors": {"work_of_separation_J_per_m2": 0.07, "contact_potential_eV": 0.09, "shortest_distance_across_A": 0.3}, "definitions": {"work_of_separation_J_per_m2": "The energy to part the interface into two relaxed slabs, with the film still strained.", "shortest_distance_across_A": "The shortest distance between an atom of the substrate and one of the film.", "contact_potential_eV": "The film's work function less the substrate's, on the bare faces that join.", "standard_errors": "Rough allowances for tied endings, a field in a slab, charge in r²SCAN's bands or a semimetal's gap on the k-mesh. They aren't statistical, and leave out the method's own error."}, "search": ["the learned potential PET-MAD, with D3's dispersion, relaxed 48 placings of 3 pairs of endings, and has a work of separation of 4.92 J/m² for this one", "TiB ends, before relaxing and in one cell of its face, in TiB, B at 0.5 Å, B₂ at 1.1 Å, Ti at 1.5 Å", "Ta₂B ends, before relaxing and in one cell of its face, in TaB, Ta₂ at 0.6 Å, TaB at 1.0 Å, TaB at 2.4 Å"], "other_endings": ["in the same DFT with TiB ending in Ti, Ti at 0.4 Å, TiB at 1.4 Å, B at 1.8 Å, which ranks 0.16 J/m² behind: contact potential +0.72 eV and work of separation 4.16 J/m², with a bare work function of 3.90 eV for TiB and B–Ti nearest across (its joined cell's furthest atom, of Ti, moved 0.65 Å)", "in the same DFT with TiB ending in Ti, TiB at 1.0 Å, B at 1.4 Å, B₂ at 2.0 Å, which ranks 0.24 J/m² behind: contact potential +1.38 eV and work of separation 4.21 J/m², with a bare work function of 3.24 eV for TiB and B–Ti nearest across (its joined cell's furthest atom, of Ti, moved 0.47 Å)", "another pair of endings ties with the first, in this ranking or in the potential's alone, so its values could have come first"], "bonding": "shortest distance across 1.76 Å (B–B, the film's atom first); contacts within 1.17 times their covalent radii and 0.7 Å of both atoms' shortest: B–B 4.3 per nm² at 1.76–1.84 Å, Ta–B 14.4 per nm² at 2.15–2.70 Å, B–Ti 2.9 per nm² at 2.25–2.34 Å, Ta–Ti 10.1 per nm² at 2.44–3.11 Å", "structure": {"cell_A": [[3.047, 7.613, 0.0], [-9.142, 0.0, 0.0], [0.0, 0.0, 40.32]], "symbols": "Ti Ti Ti B B B B Ti Ti Ti Ti B B B B Ti Ti Ti Ti B B B B Ti Ti Ti Ti B B B B Ti Ti Ti Ti B B B B Ti Ti Ti Ti B B B B Ti Ti Ti Ti B B B B Ti Ti Ti Ti B B B B Ti Ti Ti Ti B B B B Ti Ti Ti Ti B B B B Ti Ti Ti Ti B B B B Ti Ti Ti Ti B B B B Ti B Ta Ta Ta Ta B B Ta Ta Ta Ta B B Ta Ta Ta Ta B B Ta Ta Ta Ta B B Ta Ta Ta Ta B B Ta Ta Ta Ta B B Ta Ta Ta Ta B B Ta Ta Ta Ta B B Ta Ta Ta Ta B B Ta Ta Ta Ta B B Ta Ta Ta Ta B B Ta Ta Ta Ta B", "substrate_atoms": 96, "positions_from_the_learned_potential_A": [[-5.34, 5.96, 6.65], [-3.81, 0.66, 7.11], [-3.81, 3.81, 7.92], [-5.34, 2.04, 8.22], [-3.81, 6.15, 8.39], [-5.34, 5.31, 8.9], [-3.81, 1.8, 9.14], [-5.34, 0.02, 9.39], [-5.33, 3.19, 10.26], [-3.81, 5.58, 10.67], [-3.81, 1.09, 11.57], [-5.33, 6.94, 11.81], [-3.81, 3.42, 12.02], [-5.33, 2.58, 12.53], [-3.81, 6.68, 12.75], [-5.33, 4.91, 13.01], [-5.33, 0.44, 13.9], [-3.81, 2.84, 14.3], [-3.81, 5.98, 15.2], [-5.33, 4.21, 15.47], [-3.81, 0.7, 15.66], [-5.32, 7.48, 16.12], [-3.81, 3.96, 16.4], [-5.31, 2.18, 16.66], [-5.34, 5.27, 17.58], [-3.81, 0.1, 17.95], [-3.8, 3.18, 18.97], [-5.34, 1.46, 19.07], [-3.8, 5.48, 19.3], [-5.23, 4.67, 19.92], [-3.86, 1.14, 20.16], [-5.3, 7.02, 19.96], [-2.29, 5.96, 6.65], [-0.77, 0.66, 7.11], [-0.76, 3.81, 7.92], [-2.29, 2.04, 8.22], [-0.77, 6.15, 8.39], [-2.29, 5.31, 8.9], [-0.76, 1.8, 9.14], [-2.29, 0.02, 9.39], [-2.29, 3.19, 10.26], [-0.76, 5.58, 10.67], [-0.76, 1.09, 11.57], [-2.29, 6.94, 11.81], [-0.76, 3.42, 12.02], [-2.29, 2.58, 12.53], [-0.76, 6.68, 12.75], [-2.29, 4.91, 13.01], [-2.29, 0.44, 13.9], [-0.76, 2.84, 14.3], [-0.76, 5.98, 15.2], [-2.29, 4.2, 15.45], [-0.77, 0.71, 15.61], [-2.28, 7.47, 16.16], [-0.76, 3.95, 16.4], [-2.3, 2.2, 16.66], [-2.27, 5.27, 17.55], [-0.78, 0.1, 17.77], [-0.8, 3.16, 18.88], [-2.32, 1.45, 19.25], [-0.76, 5.45, 19.33], [-2.29, 4.72, 19.77], [-0.73, 1.04, 19.66], [-2.27, 6.97, 20.16], [0.75, 5.96, 6.65], [-6.86, 0.66, 7.11], [-6.86, 3.81, 7.92], [0.76, 2.04, 8.22], [2.28, 6.15, 8.39], [0.76, 5.31, 8.9], [-6.86, 1.8, 9.14], [-8.38, 0.02, 9.39], [0.76, 3.19, 10.26], [-6.86, 5.58, 10.67], [-6.86, 1.09, 11.57], [0.76, 6.94, 11.81], [-6.86, 3.42, 12.02], [0.76, 2.58, 12.53], [2.29, 6.68, 12.75], [0.76, 4.91, 13.01], [-8.38, 0.44, 13.9], [-6.86, 2.84, 14.3], [2.29, 5.98, 15.2], [0.76, 4.21, 15.46], [-6.85, 0.7, 15.64], [0.74, 7.5, 16.13], [-6.85, 3.95, 16.42], [0.76, 2.18, 16.62], [0.76, 5.26, 17.59], [-6.83, 0.09, 17.87], [-6.84, 3.16, 18.79], [-8.38, 1.48, 18.98], [-6.83, 5.11, 20.07], [0.67, 4.57, 19.84], [-6.88, 1.22, 19.89], [0.92, 6.88, 19.99], [-0.74, 1.09, 33.67], [1.18, 4.48, 33.57], [-5.69, 6.5, 33.51], [-7.6, 1.39, 33.34], [0.6, 7.21, 33.07], [-3.41, 6.56, 33.0], [0.16, 5.39, 31.56], [-0.81, 1.03, 31.36], [-7.82, 3.06, 31.15], [-6.65, 5.56, 31.12], [-4.5, 7.53, 30.81], [0.59, 7.03, 30.66], [-1.95, 1.86, 29.31], [0.15, 5.23, 29.16], [2.34, 7.19, 28.83], [0.33, 2.12, 28.82], [-3.6, 0.26, 28.45], [-4.52, 7.59, 28.26], [-7.1, 2.06, 27.11], [-1.93, 1.79, 26.92], [-2.82, 7.53, 26.56], [1.31, 6.21, 26.53], [-8.74, 0.61, 26.22], [-3.58, 0.13, 26.09], [-6.13, 6.41, 24.73], [-7.12, 2.11, 24.6], [-1.89, 0.34, 24.36], [-3.82, 6.53, 24.28], [1.38, 4.78, 23.94], [-8.74, 0.41, 23.84], [0.99, 3.03, 22.46], [-6.19, 6.2, 22.3], [-7.06, 0.6, 22.12], [0.1, 7.05, 22.21], [-0.56, 1.44, 21.76], [1.34, 4.66, 21.52], [-3.78, 4.9, 33.67], [-4.92, 0.67, 33.57], [-2.64, 2.69, 33.51], [-1.51, 5.19, 33.34], [-5.49, 3.41, 33.07], [-0.36, 2.75, 33.0], [-5.94, 1.58, 31.56], [-3.86, 4.83, 31.36], [-1.73, 6.87, 31.15], [-3.6, 1.75, 31.12], [-1.45, 3.72, 30.81], [-5.5, 3.22, 30.66], [-5.0, 5.67, 29.31], [-5.94, 1.43, 29.16], [-3.75, 3.38, 28.83], [-2.72, 5.92, 28.82], [-6.65, 4.06, 28.45], [-1.48, 3.79, 28.26], [-1.0, 5.87, 27.11], [-4.98, 5.59, 26.92], [0.23, 3.71, 26.53], [-4.77, 2.44, 26.51], [-2.64, 4.41, 26.18], [-6.61, 3.96, 26.06], [-3.07, 2.62, 24.65], [-1.03, 5.9, 24.57], [-4.97, 4.05, 24.18], [-0.75, 2.83, 24.18], [-4.72, 1.0, 24.02], [-2.63, 4.24, 23.76], [-2.17, 6.83, 22.5], [-3.04, 2.42, 22.23], [-0.94, 4.53, 21.71], [-5.89, 3.06, 21.56], [-3.7, 5.13, 21.68], [-4.72, 0.85, 21.75]], "relaxed_positions_A": [[-5.34, 5.96, 6.65], [-3.81, 0.66, 7.11], [-3.81, 3.81, 7.92], [-5.34, 2.04, 8.22], [-3.81, 6.15, 8.39], [-5.34, 5.31, 8.9], [-3.81, 1.8, 9.14], [-5.34, 0.02, 9.39], [-5.33, 3.19, 10.26], [-3.81, 5.58, 10.67], [-3.81, 1.09, 11.57], [-5.33, 6.94, 11.81], [-3.81, 3.42, 12.02], [-5.33, 2.58, 12.53], [-3.81, 6.68, 12.75], [-5.33, 4.91, 13.01], [-5.33, 0.44, 13.9], [-3.81, 2.84, 14.3], [-3.81, 5.98, 15.2], [-5.33, 4.21, 15.48], [-3.81, 0.7, 15.67], [-5.32, 7.48, 16.12], [-3.81, 3.96, 16.42], [-5.31, 2.18, 16.68], [-5.34, 5.29, 17.59], [-3.79, 0.1, 17.96], [-3.79, 3.18, 19.02], [-5.31, 1.47, 19.07], [-3.81, 5.53, 19.33], [-5.23, 4.65, 19.9], [-3.82, 1.14, 20.2], [-5.31, 7.06, 20.02], [-2.29, 5.96, 6.65], [-0.77, 0.66, 7.11], [-0.76, 3.81, 7.92], [-2.29, 2.04, 8.22], [-0.77, 6.15, 8.39], [-2.29, 5.31, 8.9], [-0.76, 1.8, 9.14], [-2.29, 0.02, 9.39], [-2.29, 3.19, 10.26], [-0.76, 5.58, 10.67], [-0.76, 1.09, 11.57], [-2.29, 6.94, 11.81], [-0.76, 3.42, 12.02], [-2.29, 2.58, 12.53], [-0.76, 6.68, 12.75], [-2.29, 4.91, 13.01], [-2.29, 0.44, 13.9], [-0.76, 2.84, 14.3], [-0.76, 5.98, 15.2], [-2.29, 4.2, 15.46], [-0.76, 0.72, 15.61], [-2.28, 7.47, 16.17], [-0.76, 3.95, 16.41], [-2.3, 2.19, 16.68], [-2.27, 5.29, 17.56], [-0.76, 0.13, 17.77], [-0.79, 3.18, 18.89], [-2.3, 1.45, 19.26], [-0.77, 5.47, 19.35], [-2.31, 4.79, 19.8], [-0.71, 1.06, 19.67], [-2.28, 7.01, 20.23], [0.75, 5.96, 6.65], [-6.86, 0.66, 7.11], [-6.86, 3.81, 7.92], [0.76, 2.04, 8.22], [2.28, 6.15, 8.39], [0.76, 5.31, 8.9], [-6.86, 1.8, 9.14], [-8.38, 0.02, 9.39], [0.76, 3.19, 10.26], [-6.86, 5.58, 10.67], [-6.86, 1.09, 11.57], [0.76, 6.94, 11.81], [-6.86, 3.42, 12.02], [0.76, 2.58, 12.53], [2.29, 6.68, 12.75], [0.76, 4.91, 13.01], [-8.38, 0.44, 13.9], [-6.86, 2.84, 14.3], [2.29, 5.98, 15.2], [0.76, 4.22, 15.47], [-6.84, 0.7, 15.65], [0.75, 7.48, 16.14], [-6.86, 3.96, 16.43], [0.77, 2.19, 16.63], [0.74, 5.28, 17.6], [-6.83, 0.11, 17.91], [-6.84, 3.2, 18.83], [-8.35, 1.49, 18.97], [-6.82, 5.07, 20.25], [0.66, 4.58, 19.9], [-6.85, 1.28, 19.94], [0.98, 6.86, 20.02], [-0.82, 1.17, 33.76], [1.09, 4.56, 33.66], [-5.78, 6.58, 33.6], [-7.69, 1.47, 33.43], [0.52, 7.29, 33.16], [-3.5, 6.64, 33.08], [0.07, 5.47, 31.64], [-0.9, 1.11, 31.45], [-7.91, 3.14, 31.24], [-6.74, 5.64, 31.21], [-4.58, 7.61, 30.9], [0.5, 7.11, 30.74], [-2.04, 1.94, 29.4], [0.07, 5.31, 29.24], [2.25, 7.27, 28.92], [0.24, 2.2, 28.91], [-3.69, 0.34, 28.54], [-4.61, 7.68, 28.35], [-7.18, 2.14, 27.19], [-2.02, 1.87, 27.0], [-2.89, 7.61, 26.64], [1.21, 6.32, 26.62], [-8.81, 0.69, 26.29], [-3.66, 0.29, 26.13], [-6.21, 6.44, 24.86], [-7.18, 2.21, 24.7], [-1.94, 0.41, 24.42], [-3.92, 6.64, 24.36], [1.29, 4.86, 24.02], [-8.81, 0.53, 23.92], [0.91, 3.06, 22.59], [-6.28, 6.33, 22.44], [-7.14, 0.69, 22.18], [0.01, 7.16, 22.24], [-0.67, 1.5, 21.78], [1.26, 4.76, 21.62], [-3.87, 4.98, 33.76], [-5.0, 0.75, 33.66], [-2.73, 2.77, 33.6], [-1.6, 5.27, 33.43], [-5.58, 3.49, 33.16], [-0.45, 2.83, 33.08], [-6.02, 1.67, 31.64], [-3.95, 4.91, 31.45], [-1.81, 6.95, 31.24], [-3.69, 1.83, 31.21], [-1.54, 3.8, 30.9], [-5.59, 3.3, 30.74], [-5.09, 5.75, 29.4], [-6.03, 1.51, 29.24], [-3.84, 3.46, 28.92], [-2.81, 6.0, 28.91], [-6.73, 4.14, 28.54], [-1.56, 3.87, 28.35], [-1.09, 5.95, 27.19], [-5.07, 5.68, 27.0], [0.15, 3.79, 26.62], [-4.89, 2.55, 26.6], [-2.72, 4.49, 26.26], [-6.7, 4.13, 26.1], [-3.16, 2.68, 24.77], [-1.09, 5.99, 24.66], [-5.03, 4.14, 24.25], [-0.85, 2.92, 24.26], [-4.8, 1.08, 24.06], [-2.71, 4.39, 23.83], [-2.26, 6.86, 22.57], [-3.13, 2.52, 22.36], [-1.0, 4.58, 21.77], [-5.98, 3.16, 21.67], [-3.8, 5.2, 21.71], [-4.8, 0.98, 21.75]], "largest_force_eV_per_A": 0.045}, "run_times": ["structure search with the learned potential PET-MAD and D3 (168 atoms): 375 s on 16 vCPUs (AMD EPYC).", "r²SCAN+rVV10 relaxation of a slab in our DFT code, 6 runs (72 to 168 atoms): 66 to 684 s each on 16 vCPUs (AMD EPYC, Intel Xeon).", "r²SCAN+rVV10 single point of a slab in our DFT code, 6 runs (72 to 168 atoms): 39 to 442 s each on 16 vCPUs (AMD EPYC, Intel Xeon).", "r²SCAN+rVV10 relaxation of a slab in our DFT code (96 atoms): 404 s on 16 vCPUs (Intel Xeon).", "r²SCAN+rVV10 single point of a slab in our DFT code (96 atoms): 160 s on 16 vCPUs (AMD EPYC)."]}